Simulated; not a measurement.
{"formula": "Sc2MgIr5B2", "space_group": "P4/mbm", "property": "Mössbauer parameters", "of": {"nucleus": "193Ir"}, "method": {"name": "r²SCAN", "program": "dft", "known_error": "These runs use's own PAW data, which differ from the ground state's."}, "notes": ["Spin–orbit coupling is left out, which can move the gradients at and beside Ir. In our tests it moved some heavy elements' by next to nothing, and Bi's in Bi₂Se₃ by over half."], "values": {"sites": {"Ir1": {"isomer_shift_mm_per_s": 0.17, "quadrupole_splitting_mm_per_s": 3.21, "Vzz_1e21_V_per_m2": 20.3, "asymmetry": 0.37, "Vzz_axis": "along c"}, "Ir2": {"isomer_shift_mm_per_s": -0.02, "quadrupole_splitting_mm_per_s": null}}, "mean_isomer_shift_mm_per_s": 0.02}, "structure": {"cell": {"a": 9.483, "c": 3.012}, "sites": [["Sc", "4g", 0.1778, 0.6778, 0], ["Mg", "2a", 0, 0, 0], ["Ir", "2c", 0, 0.5, 0.5], ["Ir", "8j", 0.0694, 0.2202, 0.5], ["B", "4g", 0.3748, 0.8748, 0]], "relaxed_in": "r²SCAN", "starting_structure": "a calculated one from the Alexandria database"}, "ground_state": {"method": "r²SCAN", "program": "dft", "energy_above_hull_meV_per_atom": 0, "magnetic_order": "none"}, "notes_on_the_results": {"notes": ["The parameters are for atoms at rest. Velocities are for the γ ray of 73 keV. The splitting has the sign of eQVzz, for the ground level's tabulated quadrupole moment Q of +751 mb (Stone, IAEA, INDC(NDS)-0833, 2021). A site's number counts its element's sites in the structure's order.", "At Ir2 the quadrupole splitting comes out as 0.67 mm/s in size. That isn't given as a value, since a coarser mesh of k-points changes it by 0.23 mm/s.", "By Löwdin's projections in the DFT code, Ir1's d orbitals hold 7.89 electrons, and dxy + dx²−y² − (dxz + dyz)/2 − dz² is +0.13, with z along the axis of Vzz. These counts move charge from anions to cations, so they compare only between sites with like neighbours, and to about 0.03 electron. A positive imbalance makes Vzz more positive, but uneven p orbitals, which aren't counted, often outweigh it.", "The isomer shift is against Ir metal, from the density at the nucleus by a straight line that is fitted to the measured shifts of 7 sites. So few sites make the known error itself unsure, and five of them are complex ions, which we calculated in salts of our own choice."]}, "run_times": {"this_property": ["r²SCAN single point with electric field gradients (20 atoms, 700 k-points): 91 s on 4 vCPUs (Intel Xeon).", "r²SCAN single point with electric field gradients on a coarser k-mesh as a check (20 atoms, 324 k-points): 36 s on 4 vCPUs (Intel Xeon).", "r²SCAN single point (20 atoms, 324 k-points): 22 s on 16 vCPUs (Intel Xeon).", "Together these used 14 vCPU-minutes."]}}